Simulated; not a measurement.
{"formula": "NaPN2", "space_group": "I-42d", "property": "phonon spectrum", "method": {"name": "harmonic phonons by finite displacements in r²SCAN", "program": "The DFT code for the forces and phonopy 4.13 for the interpolation, with our own scripts for the force constants and sums", "known_error": "In our tests of r²SCAN on insulators without moments, the highest optical frequency at Γ, without any longitudinal shift, was typically 1.3% from the measured one (91 crystals) and the entropy at 298 K 1.2% (62), with nine in ten within about 6 and 4%, but one soft polar mode was 30% too low."}, "notes": ["The force constants are from frozen waves at 10 distinct wavevectors, on a superlattice that is at least 13 Å across.", "The LO–TO splitting is from Born charges and ε∞ found by perturbation theory with r²SCAN.", "The optical frequencies at Γ are without the shift of the longitudinal modes.", "The sums over the modes are given whether or not the crystal survives to each temperature, and leave out anharmonicity and thermal expansion.", "An instability between the calculated wavevectors could be missed, as could a weak one to a uniform strain.", "The Debye temperature is that of a Debye spectrum with the same mean frequency, and can lie far from the usual one, which rests on the sound waves.", "The dispersion's lines are in the reciprocal axes of the conventional cell, and run from Γ up to the wave that doubles the primitive cell. A point with * is interpolated, which is least sure for the lowest branches, and can make a real mode imaginary. At ζ = 0 the longitudinal modes have their shift for that direction.", "Wavevectors q are in the reciprocal axes of the conventional cell.", "The remaining notes are on the crystal's structure and ground state.", "The measured crystal that matches it was made under high pressure, and may be only metastable at normal pressure.", "The gap in r²SCAN is typically 20 to 30% too narrow, by our tests."], "values": {"has_imaginary_modes": false, "highest_frequency_cm-1": 1202, "optical_frequencies_at_gamma_cm-1": [150, 180, 235, 235, 267, 267, 314, 314, 453, 496, 526, 565, 565, 612, 715, 761, 761, 999, 1029, 1029, 1110], "highest_longitudinal_frequency_at_gamma_cm-1": 1202, "frequencies_at_zone_boundary_cm-1": {"q = (0, 0, 1)": [90, 90, 145, 145, 247, 247, 249, 249, 376, 376, 432, 432, 461, 461, 521, 521, 658, 658, 830, 830, 1015, 1015, 1144, 1144], "q = (1/2, 0, 1/2)": [96, 111, 170, 174, 210, 248, 251, 263, 335, 340, 370, 424, 453, 509, 530, 565, 597, 747, 754, 819, 1002, 1022, 1147, 1154], "q = (1/2, 1/2, 0)": [112, 112, 185, 185, 233, 233, 278, 278, 338, 338, 393, 393, 451, 451, 541, 541, 696, 696, 792, 792, 1002, 1002, 1162, 1162]}, "dispersion_cm-1": {"(ζ, 0, 0)": {"ζ = 0": [0, 0, 0, 150, 180, 235, 237, 267, 279, 314, 314, 453, 496, 526, 565, 612, 626, 715, 761, 798, 999, 1029, 1110, 1202], "ζ = 1/4*": [71, 99, 152, 155, 169, 247, 250, 262, 268, 315, 320, 437, 495, 510, 565, 602, 616, 736, 743, 810, 996, 1029, 1121, 1192], "ζ = 1/2": [93, 138, 163, 214, 218, 240, 258, 259, 300, 348, 355, 371, 488, 494, 557, 579, 613, 704, 776, 827, 997, 1022, 1140, 1168], "ζ = 3/4*": [111, 142, 142, 167, 235, 243, 252, 268, 325, 361, 404, 428, 470, 471, 538, 544, 633, 670, 814, 835, 1007, 1017, 1147, 1149], "ζ = 1": [90, 90, 145, 145, 247, 247, 249, 249, 376, 376, 432, 432, 461, 461, 521, 521, 658, 658, 830, 830, 1015, 1015, 1144, 1144]}, "(ζ, ζ, 0)": {"ζ = 0": [0, 0, 0, 150, 180, 235, 237, 267, 279, 314, 314, 453, 496, 526, 565, 612, 626, 715, 761, 798, 999, 1029, 1110, 1202], "ζ = 1/8*": [73, 76, 100, 149, 171, 243, 246, 269, 271, 307, 321, 447, 494, 518, 557, 607, 635, 723, 754, 800, 998, 1026, 1116, 1198], "ζ = 1/4": [115, 135, 145, 157, 212, 228, 251, 267, 278, 308, 345, 427, 472, 516, 536, 591, 655, 730, 750, 802, 998, 1018, 1130, 1189], "ζ = 3/8*": [113, 123, 178, 190, 219, 232, 272, 280, 288, 340, 391, 394, 434, 502, 525, 565, 677, 714, 772, 801, 998, 1009, 1147, 1176], "ζ = 1/2": [112, 112, 185, 185, 233, 233, 278, 278, 338, 338, 393, 393, 451, 451, 541, 541, 696, 696, 792, 792, 1002, 1002, 1162, 1162]}, "(0, 0, ζ)": {"ζ = 0": [0, 0, 0, 180, 198, 235, 235, 267, 267, 314, 314, 453, 496, 565, 565, 612, 619, 715, 761, 761, 1029, 1029, 1110, 1164], "ζ = 1/4*": [71, 71, 87, 174, 197, 220, 220, 274, 274, 324, 324, 455, 495, 555, 555, 602, 623, 708, 772, 772, 1027, 1027, 1113, 1163], "ζ = 1/2": [111, 111, 148, 161, 209, 209, 217, 273, 273, 354, 354, 456, 498, 528, 528, 575, 634, 691, 797, 797, 1023, 1023, 1123, 1159], "ζ = 3/4*": [102, 102, 149, 150, 226, 226, 263, 263, 294, 397, 397, 435, 492, 492, 507, 542, 646, 673, 820, 820, 1018, 1018, 1134, 1153], "ζ = 1": [90, 90, 145, 145, 247, 247, 249, 249, 376, 376, 432, 432, 461, 461, 521, 521, 658, 658, 830, 830, 1015, 1015, 1144, 1144]}}, "density_of_states": {"bin_width_cm-1": 100, "percent_of_modes": [1, 15, 19, 10, 10, 11, 5, 7, 5, 1, 7, 8, 0]}, "mean_frequency_cm-1": 513, "mean_frequency_by_element_cm-1": {"Na": 211, "P": 577, "N": 632}, "debye_temperature_of_the_mean_frequency_K": 984, "widest_gap_cm-1": 160, "branch_groups": [{"branches": 20, "range_cm-1": [0, 835], "kinetic_energy_percent": {"N": 43, "Na": 30, "P": 27}}, {"branches": 2, "range_cm-1": [995, 1029], "kinetic_energy_percent": {"N": 85, "P": 15}}, {"branches": 2, "range_cm-1": [1110, 1202], "kinetic_energy_percent": {"N": 85, "P": 15}}], "zero_point_energy_meV_per_atom": 95.4, "vibrational_free_energy_meV_per_atom": {"50 K": 95, "100 K": 95, "200 K": 89, "298 K": 77, "600 K": 11, "1000 K": -127}, "vibrational_entropy_J_per_K_mol_atoms": {"50 K": 0.5, "100 K": 2.8, "200 K": 8.6, "298 K": 14.1, "600 K": 27.2, "1000 K": 38.8}, "isochoric_heat_capacity_J_per_K_mol_atoms": {"50 K": 1.5, "100 K": 5.4, "200 K": 11.7, "298 K": 15.7, "600 K": 21.4, "1000 K": 23.5}, "isochoric_specific_heat_at_298_K_J_per_g_K": 0.768, "mean_on_site_force_constant_N_per_m": {"Na": 69, "P": 743, "N": 416}, "rms_displacement_along_one_axis_at_298_K_Å": {"Na": 0.106, "P": 0.054, "N": 0.072}, "rms_displacement_along_one_axis_at_0_K_Å": {"Na": 0.063, "P": 0.037, "N": 0.052}, "rms_displacement_by_axis_at_298_K_Å": {"Na": {"c": 0.136, "perpendicular to c": 0.086}, "P": {"c": 0.055, "perpendicular to c": 0.053}, "N": {"c": 0.08, "perpendicular to c": 0.067}}}, "structure": {"cell": {"a": 4.959, "c": 6.983}, "sites": [["Na", "4a", 0, 0, 0], ["P", "4b", 0, 0, 0.5], ["N", "8d", 0.3741, 0.25, 0.125]], "relaxed_in": "r²SCAN", "starting_structure": "a measured one from the Crystallography Open Database"}, "ground_state": {"method": "r²SCAN", "program": "dft", "energy_above_hull_meV_per_atom": 0, "magnetic_order": "none"}, "notes_on_the_results": {"notes": ["The zone's boundary is listed only where a wave doubles the cell. The softest mode there has 54% of its kinetic energy on N, 33% on Na and 14% on P. N moves furthest."]}, "run_times": {"this_property": ["r²SCAN single point, 31 runs: from 7 s (8 atoms, 128 k-points) to 17 s (16 atoms, 64 k-points) on 4 vCPUs (AMD EPYC), summing to 6.9 min.", "r²SCAN single point, 38 runs (32 atoms, 32 k-points): 8 to 13 s each on 16 vCPUs, summing to 6.7 min.", "r²SCAN DFPT permittivity and Born charges with their ground state (8 atoms, 5×5×5 k-mesh, further k-points of its own for the field's response): 8 s on 4 vCPUs (AMD EPYC).", "phonopy, phonon spectrum and thermal properties from given force constants (8 atoms): 4 s on 4 vCPUs (AMD EPYC).", "phonopy, phonon density of states from given force constants (8 atoms): 2 s on 4 vCPUs (AMD EPYC).", "phonopy, phonon dispersion from given force constants (8 atoms): 2 s on 4 vCPUs (AMD EPYC).", "Together these used 2.3 vCPU-hours."]}}